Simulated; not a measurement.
{"material": "amorphous As₄₄Si₂₀Se₃₆", "nominal_atomic_percent": {"As": 44.0, "Se": 36.0, "Si": 20.0}, "how_its_cells_were_made": "A learned potential (a NEP) cooled 6 melts of about 100 atoms (starting temperature 1200 K) at 0.7 K/ps, under 0.3 GPa, and another, PET-MAD, annealed them. VASP, in r²SCAN+rVV10 without spin, then relaxed each glass's atoms and volume at 0 K. The melts were cooled under a load, which was chosen to bring six trial glasses near their measured densities. So fast a quench leaves more disorder than a real glass has, and the composition may really crystallise or unmix.", "cell": "Number 2 of 6. One cell's values scatter about the glass's.", "atoms_in_the_cell": {"As": 44, "Se": 36, "Si": 20}, "structure": {"method": "A learned potential's quench, last relaxed in r²SCAN+rVV10 by our DFT code.", "cubic_cell_side_angstrom": 14.165, "positions_angstrom": {"As": [[5.82, 7.1, 12.09], [10.64, 12.06, 9.67], [0.16, 11.38, 2.58], [5.44, 3.43, 0.53], [8.19, 1.09, 7.11], [8.63, 9.12, 1.15], [4.18, 10.13, 13.55], [5.36, 2.75, 4.36], [8.44, 12.8, 6.96], [10.82, 8.14, 10.98], [12.06, 1.43, 11.84], [9.12, 1.26, 9.39], [10.94, 3.36, 7.68], [7.98, 3.93, 12.33], [2.54, 6.34, 14.14], [1.09, 9.37, 1.52], [6.39, 6.88, 0.27], [4.81, 5.62, 9.29], [10.84, 12.26, 7.15], [3.23, 9.03, 2.7], [3.25, 13.09, 1.89], [3.61, 12.47, 9.33], [5.42, 11.09, 8.35], [13.58, 0.15, 5.65], [9.54, 6.25, 6.66], [11.05, 1.45, 14.14], [3.22, 10.45, 4.73], [2.45, 4.84, 6.61], [6.24, 3.56, 6.52], [13.94, 2.51, 4.94], [10.08, 1.99, 5.79], [7.22, 5.13, 9.15], [8.39, 13.05, 9.47], [0.41, 1.72, 12.09], [1.75, 10.59, 13.52], [5.66, 3.07, 12.22], [7.33, 7.01, 7.56], [1.96, 12.41, 3.91], [12.46, 13.26, 11.0], [2.18, 2.6, 5.49], [7.63, 4.68, 0.49], [7.93, 6.16, 11.29], [11.56, 1.28, 8.91], [4.52, 5.59, 1.25]], "Se": [[2.06, 2.66, 1.29], [9.25, 9.06, 9.31], [8.39, 9.72, 12.95], [7.61, 3.05, 3.41], [10.51, 10.49, 2.04], [1.06, 5.59, 3.31], [9.17, 9.58, 5.54], [12.04, 12.04, 13.07], [13.2, 5.91, 6.26], [11.3, 4.78, 3.15], [1.2, 12.73, 0.49], [10.03, 7.21, 0.74], [8.58, 13.51, 12.42], [4.18, 12.65, 7.02], [5.21, 11.96, 12.3], [1.23, 7.46, 8.9], [6.98, 6.68, 3.88], [0.35, 3.46, 8.68], [11.88, 6.34, 9.73], [0.79, 13.96, 7.64], [12.87, 9.46, 10.9], [3.89, 6.26, 5.27], [5.77, 0.35, 4.65], [6.18, 11.08, 2.81], [12.4, 9.12, 7.23], [6.62, 0.37, 1.07], [4.42, 8.95, 7.94], [2.42, 5.1, 12.07], [12.47, 8.09, 3.53], [9.5, 13.98, 3.5], [1.73, 10.99, 9.55], [3.62, 1.91, 8.93], [12.89, 0.97, 1.47], [1.29, 9.62, 5.89], [13.4, 4.44, 0.02], [1.71, 13.93, 12.15]], "Si": [[10.19, 8.47, 7.29], [4.26, 3.85, 7.85], [4.65, 5.09, 11.57], [10.39, 13.36, 13.9], [7.26, 12.35, 1.26], [7.44, 0.81, 3.15], [4.19, 10.9, 1.64], [6.07, 5.84, 5.85], [1.7, 1.86, 7.68], [13.22, 8.1, 9.12], [1.17, 4.78, 1.16], [13.07, 5.95, 3.99], [10.57, 6.96, 2.97], [2.18, 9.37, 8.01], [7.31, 11.73, 13.21], [9.0, 7.43, 4.68], [9.51, 12.49, 1.73], [0.08, 2.28, 0.19], [11.48, 0.33, 6.79], [13.14, 3.68, 6.83]]}}, "density": {"method": "The volume that VASP's r²SCAN+rVV10 gave after the learned potential's quench.", "known_error": "It was about 4% under the measured density in 32 chalcogenide glasses and films.", "g_per_cm3": 3.92}, "thermal_conductivity": {"method": "Calculated by the harmonic theory of Allen and Feldman, in r²SCAN+rVV10 without spin, by our plane-wave PAW DFT code. That relaxed the cell's atoms again at its volume, to 0.003 eV/Å, and found its force constants by perturbation theory, at 300 eV and Γ. They were interpolated to 4×4×4 wavevectors, with the long-ranged forces of the Born charges. A mode's diffusivity sums its couplings to the others by the heat flux, and we gave that sum's delta function a Gaussian's standard deviation of 0.52 meV, which is four spacings of the lower half of the modes. The modes have Bose–Einstein statistics, and the structure is frozen at every temperature. Anharmonicity, the long free paths of sound waves, any electrons' heat and a film's interfaces are left out.", "known_error": "It usually reads low, and it failed its check on changes. For about 35 chalcogenide glasses and films at room temperature, it gave a median of about 0.75 of the measured value, and 0.6 to 1.15 for eight in ten. Most bulk selenides read about 0.7, as did Ge₂Sb₂Te₅, the best-measured film, while one laboratory's films and two Te-rich glasses mostly read high. It followed the changes among bulk Ge–Ga–Se glasses, but among like tellurides it did worse than assuming none. Other temperatures are unchecked, and many such glasses soften or crystallise below 600 K.", "at_300_k_w_per_m_k": 0.119, "along_x_y_and_z_at_300_k_w_per_m_k": [0.128, 0.103, 0.127], "by_temperature_w_per_m_k": {"100 K": 0.105, "150 K": 0.113, "200 K": 0.116, "250 K": 0.118, "300 K": 0.119, "400 K": 0.121, "500 K": 0.121, "600 K": 0.122}}, "dielectric_response": {"method": "Perturbation theory in r²SCAN+rVV10 by our DFT code, on one shifted k-point, with the ions' part from the harmonic modes at Γ. One soft mode can dominate that part in a cell.", "known_error": "These weren't checked against measurements, and defect levels in a quenched cell's gap can inflate them. In 99 chalcogenide cells the electronic constant was a median 6% above that of a method in VASP, and the static one 9%.", "electronic_dielectric_constant": 7.18, "static_dielectric_constant": 8.97, "mean_born_charges_e": {"As": 0.17, "Se": -1.23, "Si": 1.84}}, "run_times": ["r²SCAN+rVV10 relaxation, perturbation theory with a field and Allen–Feldman sums in our DFT code (100 atoms): 816 s on 16 vCPUs (AMD EPYC)."]}